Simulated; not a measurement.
{"formula": "Sr5MnS6", "space_group": "C2/m", "property": "refractive index and optical absorption", "method": {"name": "r²SCAN+rVV10 by independent particles, moved to HSE06's gap, without excitons, local fields, phonons or spin–orbit coupling", "program": "dft", "known_error": "We have no test on magnets, and in our tests on 54 other crystals with direct gaps over 1.2 eV, it missed the refractive index measured below the gap by 3% on average."}, "notes": ["In a magnet one shift for all transitions is crude, and those within an ion's own shell, which colour many such crystals, are missing.", "The onsets share the error of HSE06's gap. In our tests on eight chalcogenides of divalent manganese, HSE06 missed the measured gap by 0.3 eV on average, and was about 1 eV too narrow in the one oxide.", "The remaining notes are on the crystal's structure and ground state.", "Without a U, the gap in r²SCAN+rVV10 of a compound with moments on an open d shell can be several times too narrow.", "r²SCAN+rVV10 can choose the wrong magnetic order, or give one to a crystal that really has none."], "structure": {"cell": {"a": 7.214, "b": 12.503, "c": 7.204, "beta": 109.49}, "sites": [["Sr", "2a", 0, 0, 0], ["Sr", "4g", 0, 0.3324, 0], ["Sr", "4h", 0, 0.1664, 0.5], ["Mn", "2d", 0, 0.5, 0.5], ["S", "4i", 0.2661, 0, 0.7366], ["S", "8j", 0.2378, 0.3421, 0.7396]], "relaxed_in": "r²SCAN+rVV10", "starting_structure": "a calculated one from the Alexandria database"}, "values": {"refractive_index_at_long_wavelengths": 2.13, "electronic_permittivity": 4.52, "refractive_index_at_589_nm": 2.21, "birefringence_at_long_wavelengths": 0.004, "birefringence_at_589_nm": 0.005, "abbe_number": 19, "onset_of_direct_absorption_at_1_per_μm_eV": 3.77, "onset_above_band_gap_eV": 0.42, "onset_of_direct_absorption_at_10_per_μm_eV": 4.26, "direct_absorption_at_589_nm_per_μm": 0, "efficiency_of_an_ideal_solar_cell_0.5_μm_thick_by_direct_absorption_percent": 0.5}, "ground_state": {"method": "r²SCAN+rVV10", "program": "dft", "energy_above_hull_meV_per_atom": 72, "magnetic_order": "antiferromagnetic"}, "notes_on_the_results": {"notes": ["Every transition is moved up by 0.87 eV, which makes the least direct gap 3.44 eV, as in HSE06. The band gap in HSE06 is 3.34 eV, and without phonons nothing is absorbed between the two.", "The transition across r²SCAN+rVV10's least direct gap is forbidden or nearly so: its Kane energy 2|p|²/m is under 0.01 eV. The first transition at that point whose mean Kane energy is 1 eV or more lies 0.76 eV higher.", "Direct absorption that is under 1 per μm, but can still matter in a thick piece, begins at the least direct gap of 3.44 eV.", "Some polarisation reaches 1 per μm at 3.70 eV, and at 4.14 eV all of them do, a spread of 0.45 eV. The first polarisation lies at 16° from c and the last nearly perpendicular to the bc plane, 66° apart. In between, the strongest absorption falls back to 1.4 per μm, at 3.88 eV.", "Up to 10 eV, the mean ε₂, smoothed by 0.1 eV, has peaks of 5.5 at 5.7 eV and 6.2 at 8.7 eV.", "The remaining notes are on the crystal's structure and ground state.", "The spins lie 7.2 Å or more apart and hardly couple, so they would be paramagnetic at all but the lowest temperatures."]}, "run_times": {"this_property": ["HSE06 single point with band energies (24 atoms, 12 k-points, bands at 4 k-points, spin-polarised): 50 s on 16 vCPUs (AMD EPYC).", "r²SCAN+rVV10 single point with independent-particle optics (24 atoms, 60 k-points, 30-point k-mesh for the optics, 272 bands, k·p interpolation between the k-points, spin-polarised): 2.8 min on 16 vCPUs (AMD EPYC).", "r²SCAN+rVV10 single point with independent-particle optics (24 atoms, 60 k-points, 1 k-point for the optics, 109 empty bands, spin-polarised): 54 s on 16 vCPUs (AMD EPYC).", "Together these used 72 vCPU-minutes."]}}